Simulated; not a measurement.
{"formula": "Mg6MnS8", "space_group": "Fm-3m", "property": "electric field gradients and quadrupole couplings", "method": {"name": "r²SCAN", "program": "dft", "known_error": "In our tests on 74 crystals, none a known magnet or with a U, 83 quadrupole couplings lay typically 10% from the measured ones, but small ones can be far off, and in four salts with nearly degenerate d orbitals Fe's Mössbauer splittings were mostly 1.6 to 3 times too large."}, "notes": ["The gradients are for atoms at rest. Vzz is the tensor's principal value of largest size. A coupling is the size of eQVzz/h, for the isotope's tabulated quadrupole moment Q (Stone, IAEA, INDC(NDS)-0833, 2021). A site's number counts its element's sites in the structure's order.", "The gradients are those of the magnetic state, whose order, uneven filling of the orbitals or slight distortion can give a site a gradient or an asymmetry that the structure's symmetry forbids. Where it makes a site's atoms differ, the largest is given. An NQR line leaves out the hyperfine field of that order, which would split it.", "The remaining notes are on the crystal's structure and ground state.", "r²SCAN can choose the wrong magnetic order, or give one to a crystal that really has none."], "caution": "The crystal's structure or ground state is in some doubt; see the notes after the results.", "structure": {"cell": {"a": 10.321}, "sites": [["Mg", "24d", 0, 0.25, 0.25], ["Mn", "4a", 0, 0, 0], ["S", "8c", 0.25, 0.25, 0.25], ["S", "24e", 0.2322, 0, 0]], "relaxed_in": "r²SCAN", "starting_structure": "a calculated one, made by putting other elements into a structure from the Materials Project or the Crystallography Open Database and relaxing it with the learned potential PET-OMat"}, "values": {"sites": {"Mg": {"Vzz_1e21_V_per_m2": 0.24, "asymmetry": 0.42, "Vzz_axis": "along ⟨110⟩", "isotope": "25Mg", "quadrupole_coupling_size_MHz": 1.18, "highest_NQR_line_MHz": 0.342}, "Mn": {"Vzz_1e21_V_per_m2": 0.0}, "S1": {"Vzz_1e21_V_per_m2": 0.013, "asymmetry": 0.0, "isotope": "33S", "quadrupole_coupling_size_MHz": 0.022, "highest_NQR_line_MHz": 0.011}, "S2": {"Vzz_1e21_V_per_m2": 7.83, "asymmetry": 0.0, "isotope": "33S", "quadrupole_coupling_size_MHz": 13.1, "highest_NQR_line_MHz": 6.57}}}, "ground_state": {"method": "r²SCAN", "program": "dft", "energy_above_hull_meV_per_atom": 14, "magnetic_order": "antiferromagnetic"}, "notes_on_the_results": {"notes": ["The remaining notes are on the crystal's structure and ground state.", "Without a U, the gap in r²SCAN of a compound with moments on an open d shell can be several times too narrow."]}, "run_times": {"this_property": ["r²SCAN single point with electric field gradients (30 atoms, 108 k-points, spin-polarised): 19 s on 16 vCPUs (AMD EPYC)."]}}